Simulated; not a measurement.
{"formula": "SmPtF7", "space_group": "P2_1/c", "property": "elastic stiffness", "method": {"name": "r²SCAN, from the stresses under strains of about 1% with the atoms relaxed, at 0 K", "program": "our DFT code", "known_error": "In our tests of r²SCAN on semiconductors and insulators without moments, the bulk modulus was typically 6% from the measured one (167 crystals), and the shear modulus 4%, mostly too high (57)."}, "notes": ["The constants are the independent ones, in Voigt's notation, with x along a and y in the plane of a and b.", "The first three moduli are a polycrystal's, as Hill's means of Reuss's and Voigt's bounds, and they give the sound speeds and the Debye temperature. The hydrostatic bulk modulus is a single crystal's, in the limit of zero pressure. The minimum conductivity is Cahill's estimate of what vibrations alone would carry in the same solid fully disordered, at high temperature, and isn't the crystal's.", "An elastically stable crystal can still have unstable vibrations.", "With 4f held in the core, any softening from those electrons' order or their response to a strain is left out. In our tests on 19 such crystals of trivalent lanthanides, eight of them elements, the bulk modulus was typically 4% from the measured one.", "The values leave out spin–orbit coupling.", "The remaining notes are on the crystal's structure and ground state.", "Sm is calculated as trivalent, with its 4f electrons held in the core, so their moment and levels are left out. Its PAW file is pslibrary's, regenerated with an added f projector that was set by agreement with VASP.", "Sm's empty 4f level may really lie below the conduction band, and narrow the gap.", "The gap in r²SCAN is usually too narrow, unless a real 4f level lies inside it.", "With spin–orbit coupling a gap in r²SCAN is usually too narrow, so it needn't be nearer the real one than the gap without.", "The ground state's values with spin–orbit coupling are our DFT code's without it, plus the changes that VASP finds in r²SCAN, since our DFT code can't add it with our PAW files that hold 4f electrons in the core."], "caution": "Some of these results are doubtful; see the notes after them.", "structure": {"cell": {"a": 8.976, "b": 5.51, "c": 12.068, "beta": 118.13}, "sites": [["Sm", "4e", 0.1878, 0.2389, 0.2639], ["Pt", "4e", 0.2724, 0.7434, 0.0421], ["F", "4e", 0.0279, 0.744, 0.9502], ["F", "4e", 0.0364, 0.602, 0.7306], ["F", "4e", 0.2582, 0.5586, 0.1734], ["F", "4e", 0.2737, 0.037, 0.1308], ["F", "4e", 0.2782, 0.0565, 0.4597], ["F", "4e", 0.2916, 0.5668, 0.4141], ["F", "4e", 0.4834, 0.2316, 0.362]], "relaxed_in": "r²SCAN", "starting_structure": "a calculated one from the Materials Project"}, "values": {"bulk_modulus_GPa": 52.1, "shear_modulus_GPa": 29.9, "young_modulus_GPa": 75.4, "poisson_ratio": 0.26, "elastically_stable": true, "elastic_constants_GPa": {"C11": 99.8, "C12": 29.2, "C13": 47.0, "C22": 60.3, "C23": 42.4, "C33": 93.8, "C44": 53.9, "C55": 46.9, "C66": 36.4, "C15": 23.8, "C25": -15.9, "C35": 0.9, "C46": -21.5}, "density_g_per_cm3": 6.04, "hydrostatic_bulk_modulus_GPa": 49.6, "bulk_modulus_bounds_GPa": [49.6, 54.6], "shear_modulus_bounds_GPa": [23.4, 36.5], "universal_anisotropy_index": 2.9, "bulk_over_shear_modulus": 1.74, "young_moduli_along_x_y_z_GPa": [57.3, 31.5, 55.6], "linear_compressibilities_along_x_y_z_per_TPa": [4.48, 13.3, 2.37], "longitudinal_sound_speed_km_per_s": 3.9, "transverse_sound_speed_km_per_s": 2.23, "mean_sound_speed_km_per_s": 2.48, "debye_temperature_K": 301, "minimum_lattice_thermal_conductivity_W_per_m_K": 0.78}, "ground_state": {"method": "r²SCAN", "program": "our DFT code", "energy_above_hull_meV_per_atom": 0, "magnetic_order_without_4f_moments": "none"}, "notes_on_the_results": {"notes": ["The crystal is so anisotropic that its polycrystal's shear modulus, and what follows from that, is only a rough guide.", "The remaining notes are on the crystal's structure and ground state.", "The ground state's band edges weren't searched for again with spin–orbit coupling, so its gap with that may be too wide."]}, "run_times": {"this_property": ["Our DFT code, r²SCAN relaxation in a fixed cell for the elastic constants, 9 runs (36 atoms, 36 k-points): from 21 s (3 steps) to 85 s (5 steps) on 16 vCPUs (Intel Xeon), summing to 7.8 min."]}}